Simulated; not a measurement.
{"formula": "Rb2NpS3", "space_group": "C2/m", "property": "band gap", "method": {"name": "HSE06, without phonons or spin–orbit coupling", "program": "dft", "known_error": "We have no test on such magnets, and in our tests on four magnetic dioxides of actinides HSE06 missed the measured gap by 0.3 eV on average."}, "notes": ["Whether the gap is direct is judged in the zone of the magnetic cell, which is twice as large as the crystal's primitive cell and folds its bands.", "Spin–orbit coupling, which is left out, splits a partly filled f shell, and may change this gap markedly.", "The remaining notes are on the crystal's structure and ground state.", "A partly filled 5f shell has several states in r²SCAN, and a calculation can end in one that is up to 0.1 eV per atom above the lowest, with another gap and another ranking of the magnetic orders.", "The ground state's moments on neptunium are the spins alone, without the orbital moments that spin–orbit coupling brings. The real moments on neptunium, and their order, may be quite different, or they may vanish.", "r²SCAN puts the filled 5f levels of neptunium too high and the empty ones too low, so the real gap may be much wider than r²SCAN's.", "r²SCAN+rVV10 can choose the wrong magnetic order, or give one to a crystal that really has none."], "structure": {"cell": {"a": 7.353, "b": 12.687, "c": 7.98, "beta": 108.04}, "sites": [["Rb", "2a", 0, 0, 0], ["Rb", "2d", 0, 0.5, 0.5], ["Rb", "4g", 0, 0.3499, 0], ["Np", "4h", 0, 0.168, 0.5], ["S", "4i", 0.1838, 0, 0.6946], ["S", "8j", 0.2388, 0.1925, 0.2988]], "relaxed_in": "r²SCAN+rVV10", "starting_structure": "a calculated one from the Alexandria database"}, "values": {"band_gap_eV": 2.57, "gap_type": "indirect", "least_direct_gap_eV": 2.6, "band_gap_with_spin_orbit_eV": null}, "ground_state": {"method": "r²SCAN+rVV10", "program": "dft", "energy_above_hull_meV_per_atom": 0, "band_gap_eV": 1.2, "band_gap_with_spin_orbit_eV": 1.01, "magnetic_order": "antiferromagnetic"}, "notes_on_the_results": {"notes": ["HSE06 with spin–orbit coupling isn't set up here for magnets. The change that the coupling makes in r²SCAN+rVV10 would leave a gap of 2.38 eV, but what it does to this partly filled shell there needn't hold in HSE06."]}, "run_times": {"this_property": ["HSE06 single point with band energies, 2 runs (24 atoms, 12 k-points, bands at 8 k-points, spin-polarised): 9.1 to 15 min each on 32 vCPUs (Intel Xeon).", "PBEsol+U single point, 2 runs (24 atoms, 4 k-points, spin-polarised): 16 to 34 s each on 4 vCPUs (Intel Xeon).", "PBEsol+U search for the lowest filling of the orbitals (24 atoms, 4 k-points, spin-polarised, light settings): 4.2 min on 4 vCPUs (Intel Xeon).", "Together these used 13 vCPU-hours."]}}